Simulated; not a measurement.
{"material": "Pt on β-Ga₂O₃(010)", "family": "contacts to zinc oxide and gallium oxide", "design": {"semiconductor": "beta-Ga2O3", "face": "(010)", "contact": "Pt"}, "name": "Pt on β-Ga₂O₃(010)", "semiconductor": "beta-Ga2O3", "semiconductor_face": "(010)", "contact": "Pt", "contact_structure": "fcc", "contact_space_group": "Fm-3m", "spin": "none, so any magnetic order is left out", "terminating_element": null, "segregated_element": null, "method": "Periodic cells of alternating semiconductor and contact, each with two interfaces and its own orientation of the contact, which takes the strain. The learned potential PET-MAD chose each cell's endings and arrangement. The DFT code then relaxed all but the semiconductor's middle in r²SCAN (PAW, 480 eV). A barrier joins r²SCAN's Fermi level to the bulk's HSE06 band edges through the electrostatic potential in that middle. It and the interface energy are means of the cell's two interfaces. The interface energy is against the bulk semiconductor and the strained contact, whose strain energy is the learned potential's, at the chemical potentials given, which are in the middle of any range that is left free, and against the pure element for any added atoms. That with no reservoir has each cell at the potentials that favour it least, of those that the two crystals allow. A relaxation has settled once its forces are under 0.12 eV/Å and the next step promises under 0.03 eV, or once they are under 0.35 eV/Å and two steps have gained under 0.03 eV.", "check_against_measurements": {"summary": "This method failed its comparison with measurements on such contacts. Against published electron barriers of 28 contacts on ZnO and β-Ga₂O₃, it was 0.57 eV off (root mean square), and 0.28 eV too low on average. The difference between two contacts was 0.75 eV off, which is worse than the 0.25 eV of predicting none, as it makes barriers vary with the metal far more than measured ones do. Compounds and interface energies are unchecked. That comparison came before the search was made to favour stoichiometric faces, and a rerun of most of its cases was still worse than predicting none. The calculated gaps of ZnO and β-Ga₂O₃ are only 2.50 and 4.19 eV, against a measured 3.35 (as quoted in Allen's thesis, University of Canterbury, 2008) and 4.88 (as quoted by Mock et al., Physical Review B 96, 245205, 2017), so hole barriers are probably too low. So these values are this method's, and aren't known to be a real contact's.", "properties": {}}, "notes": ["every interface is clean and at 0 K; the search lets the outer 3 to 4 Å of each crystal mix, which for a reactive metal can take up most or all of the contact, as that may be only 11 Å thick", "the search is short and can miss the lowest arrangement, and the barriers have no image lowering or band bending", "the k-mesh is shifted to leave out the zone's centre, so states at a band's very edge aren't sampled; a negative barrier means that the Fermi level lies in the band, and its size is rough", "in choosing the cells, any more or less O than a stoichiometric face has was priced at whichever end of the semiconductor's range of chemical potentials favours it least"], "caution": "Some of these results are doubtful; see the notes after them.", "electron_barrier_eV": 1.57, "hole_barrier_eV": 2.62, "hse06_band_gap_eV": 4.19, "interface_energy_J_per_m2": 2.34, "interface_energy_with_no_reservoir_J_per_m2": 2.34, "values_are": "means over the cells", "cells_without_a_result": 0, "barrier_standard_error_eV": 0.19, "barrier_standard_error_is": "from the 0.27 eV by which such a contact's cells usually scatter", "chemical_potentials_against_the_elements_eV": {"Ga": -2.61, "O": -1.74, "Pt": 0.0}, "cells": [{"contact_face": "(110)", "contact_strains_percent": [4.2, 0.7], "area_angstrom2": 69.1, "formula": "Ga60O90Pt60", "electron_barrier_eV": 1.47, "hole_barrier_eV": 2.72, "interface_energy_J_per_m2": 2.27, "k_mesh": [6, 2, 1], "largest_force_eV_per_angstrom": 0.088, "relaxation_settled": true, "thickest_mixed_layer_angstrom": 0.0, "contact_atoms": 60, "contact_atoms_over_3.6_angstrom_from_the_semiconductors": 44, "structure_from_the_learned_potential": {"lattice_angstrom": [[5.808, 0.0, 0.0], [2.884, 11.902, 0.0], [-1.442, -5.944, 37.16]], "species": ["Pt", "Pt", "Pt", "Pt", "Pt", "Pt", "Pt", "Pt", "Pt", "Pt", "Pt", "Pt", "Pt", "Pt", "Pt", "Pt", "Pt", "Pt", "Ga", "O", "O", "O", "O", "Ga", "O", "O", "Ga", "Ga", "O", "Ga", "Ga", "O", "Ga", "Ga", "O", "O", "O", "O", "Ga", "O", "O", "O", "O", "O", "O", "Ga", "Ga", "Ga", "Ga", "Ga", "Ga", "Ga", "O", "O", "O", "O", "O", "O", "Ga", "Ga", "Ga", "Ga", "O", "O", "O", "O", "O", "O", "Ga", "Ga", "Ga", "Ga", "O", "O", "O", "O", "O", "O", "Ga", "Ga", "Ga", "Ga", "O", "O", "O", "O", "O", "O", "Ga", "Ga", "Ga", "Ga", "O", "O", "O", "O", "O", "O", "Ga", "Ga", "Ga", "Ga", "O", "O", "O", "O", "O", "O", "Ga", "Ga", "Ga", "Ga", "O", "O", "O", "O", "O", "O", "Ga", "Ga", "Ga", "Ga", "O", "O", "O", "O", "O", "O", "Ga", "Ga", "Ga", "Ga", "O", "O", "O", "O", "O", "O", "Ga", "Ga", "Ga", "O", "O", "O", "O", "O", "O", "Ga", "O", "O", "O", "O", "Ga", "Ga", "O", "Ga", "Ga", "O", "Ga", "Ga", "O", "O", "Ga", "O", "O", "O", "O", "Ga", "Pt", "Pt", "Pt", "Pt", "Pt", "Pt", "Pt", "Pt", "Pt", "Pt", "Pt", "Pt", "Pt", "Pt", "Pt", "Pt", "Pt", "Pt", "Pt", "Pt", "Pt", "Pt", "Pt", "Pt", "Pt", "Pt", "Pt", "Pt", "Pt", "Pt", "Pt", "Pt", "Pt", "Pt", "Pt", "Pt", "Pt", "Pt", "Pt", "Pt", "Pt", "Pt"], "cartesian_positions_angstrom": [[7.26, 11.019, -15.195], [4.333, 11.02, -15.187], [1.45, 3.104, -15.154], [7.251, 7.041, -15.118], [4.356, 7.08, -15.118], [4.349, 3.077, -15.132], [2.902, 1.15, -13.812], [2.896, 5.144, -13.743], [5.801, 9.113, -13.789], [5.814, 1.192, -13.775], [2.886, 9.036, -13.732], [5.789, 5.05, -13.696], [7.255, 11.113, -12.604], [4.327, 11.07, -12.587], [1.507, 3.086, -12.489], [7.149, 7.048, -12.458], [4.432, 7.107, -12.466], [4.274, 3.104, -12.475], [5.848, 5.164, -10.902], [4.35, 11.815, -10.664], [4.358, 4.036, -10.645], [7.214, 11.865, -10.635], [1.523, 4.014, -10.591], [2.894, 7.017, -10.536], [4.389, 8.09, -10.532], [7.146, 8.094, -10.521], [1.39, 1.773, -10.496], [7.302, 9.987, -10.401], [2.798, 2.069, -9.206], [4.359, 1.056, -9.184], [3.018, 4.061, -9.208], [5.824, 5.956, -9.2], [4.331, 10.811, -9.135], [5.664, 7.842, -9.097], [5.969, 1.914, -9.104], [5.908, 9.834, -9.06], [2.848, 5.975, -9.074], [2.746, 9.921, -9.016], [5.806, 4.865, -7.69], [4.306, 0.059, -7.621], [4.192, 3.979, -7.652], [4.396, 11.867, -7.615], [1.579, 3.866, -7.645], [4.484, 7.923, -7.572], [7.102, 8.018, -7.578], [2.877, 7.043, -7.56], [1.346, 1.9, -7.549], [7.318, 10.024, -7.511], [4.349, 10.835, -6.08], [4.343, 1.076, -6.081], [2.999, 4.067, -6.094], [5.71, 7.804, -6.063], [2.746, 9.946, -6.057], [5.946, 1.965, -6.07], [5.927, 9.841, -6.073], [2.763, 2.069, -6.099], [2.84, 5.987, -6.071], [5.838, 5.871, -6.124], [5.802, 4.873, -4.557], [2.89, 7.029, -4.557], [7.328, 10.013, -4.557], [1.364, 1.888, -4.557], [4.192, 3.996, -4.557], [4.5, 7.906, -4.557], [1.58, 3.888, -4.557], [7.111, 8.013, -4.557], [4.309, 0.045, -4.557], [4.382, 11.857, -4.557], [4.339, 10.824, -3.038], [4.352, 1.078, -3.038], [2.982, 4.062, -3.038], [5.709, 7.839, -3.038], [2.729, 9.947, -3.038], [5.962, 1.955, -3.038], [5.926, 9.839, -3.038], [2.766, 2.062, -3.038], [2.847, 5.996, -3.038], [5.844, 5.906, -3.038], [5.802, 4.873, -1.519], [2.89, 7.029, -1.519], [7.328, 10.013, -1.519], [1.364, 1.888, -1.519], [4.192, 3.996, -1.519], [4.5, 7.906, -1.519], [1.58, 3.888, -1.519], [7.111, 8.013, -1.519], [4.309, 0.045, -1.519], [4.382, 11.857, -1.519], [4.339, 10.824, 0.0], [4.352, 1.078, 0.0], [2.982, 4.062, 0.0], [5.709, 7.839, 0.0], [2.729, 9.947, 0.0], [5.962, 1.955, 0.0], [5.926, 9.839, 0.0], [2.766, 2.062, 0.0], [2.847, 5.996, 0.0], [5.844, 5.906, 0.0], [5.802, 4.873, 1.519], [2.89, 7.029, 1.519], [7.328, 10.013, 1.519], [1.364, 1.888, 1.519], [4.192, 3.996, 1.519], [4.5, 7.906, 1.519], [1.58, 3.888, 1.519], [7.111, 8.013, 1.519], [4.309, 0.045, 1.519], [4.382, 11.857, 1.519], [4.339, 10.824, 3.038], [4.352, 1.078, 3.038], [2.982, 4.062, 3.038], [5.709, 7.839, 3.038], [2.729, 9.947, 3.038], [5.962, 1.955, 3.038], [5.926, 9.839, 3.038], [2.766, 2.062, 3.038], [2.847, 5.996, 3.038], [5.844, 5.906, 3.038], [5.802, 4.873, 4.557], [2.89, 7.029, 4.557], [7.328, 10.013, 4.557], [1.364, 1.888, 4.557], [4.192, 3.996, 4.557], [4.5, 7.906, 4.557], [1.58, 3.888, 4.557], [7.111, 8.013, 4.557], [4.309, 0.045, 4.557], [4.382, 11.857, 4.557], [4.35, 10.835, 6.08], [4.344, 1.076, 6.081], [3.0, 4.067, 6.095], [5.71, 7.805, 6.063], [2.746, 9.947, 6.058], [5.946, 1.965, 6.069], [5.928, 9.842, 6.073], [2.764, 2.069, 6.1], [2.841, 5.987, 6.072], [5.84, 5.872, 6.123], [7.32, 10.025, 7.512], [1.347, 1.902, 7.548], [2.879, 7.045, 7.561], [7.105, 8.019, 7.579], [4.485, 7.924, 7.571], [1.58, 3.868, 7.645], [4.398, 11.87, 7.614], [4.193, 3.981, 7.652], [4.308, 0.06, 7.623], [5.807, 4.867, 7.69], [2.749, 9.923, 9.016], [2.85, 5.976, 9.075], [5.909, 9.836, 9.061], [5.972, 1.915, 9.102], [5.666, 7.844, 9.096], [4.333, 10.815, 9.135], [5.826, 5.958, 9.199], [3.019, 4.063, 9.208], [4.36, 1.058, 9.185], [2.8, 2.071, 9.208], [7.306, 9.987, 10.402], [1.391, 1.777, 10.496], [7.149, 8.095, 10.518], [4.391, 8.089, 10.531], [2.896, 7.016, 10.538], [1.524, 4.017, 10.592], [7.217, 11.864, 10.634], [4.36, 4.036, 10.642], [4.356, 11.82, 10.664], [5.848, 5.166, 10.901], [7.152, 7.059, 12.459], [4.278, 3.116, 12.477], [4.436, 7.119, 12.467], [1.51, 3.093, 12.49], [4.329, 11.08, 12.588], [7.257, 11.122, 12.605], [5.791, 5.057, 13.692], [2.886, 9.044, 13.729], [5.812, 1.2, 13.77], [5.8, 9.121, 13.786], [2.895, 5.152, 13.74], [2.901, 1.155, 13.81], [4.344, 3.086, 15.127], [7.248, 7.051, 15.116], [4.352, 7.088, 15.115], [1.445, 3.112, 15.152], [4.327, 11.03, 15.183], [7.255, 11.026, 15.193], [2.902, 1.093, 16.584], [5.81, 1.088, 16.57], [5.794, 5.063, 16.484], [5.798, 9.013, 16.558], [2.901, 5.055, 16.494], [2.893, 9.024, 16.551], [4.356, 3.074, 17.879], [1.447, 3.075, 17.886], [7.252, 7.033, 17.861], [7.245, 10.998, 17.922], [4.348, 7.028, 17.859], [4.34, 11.006, 17.934], [5.804, 5.046, 19.235], [2.9, 5.054, 19.224], [2.89, 9.024, 19.272], [5.811, 1.082, 19.297], [5.799, 9.024, 19.279], [2.907, 1.077, 19.298], [7.256, 7.036, 20.587], [4.347, 7.042, 20.575], [4.346, 11.004, 20.664], [1.453, 3.072, 20.606], [7.239, 11.011, 20.673], [4.36, 3.06, 20.601]]}, "structure_relaxed_in_r2scan": {"lattice_angstrom": [[5.808, 0.0, 0.0], [2.884, 11.902, 0.0], [-1.456, -5.983, 37.051]], "species": ["Pt", "Pt", "Pt", "Pt", "Pt", "Pt", "Pt", "Pt", "Pt", "Pt", "Pt", "Pt", "Pt", "Pt", "Pt", "Pt", "Pt", "Pt", "Ga", "O", "O", "O", "O", "Ga", "O", "O", "Ga", "Ga", "O", "Ga", "Ga", "O", "Ga", "Ga", "O", "O", "O", "O", "Ga", "O", "O", "O", "O", "O", "O", "Ga", "Ga", "Ga", "Ga", "Ga", "Ga", "Ga", "O", "O", "O", "O", "O", "O", "Ga", "Ga", "Ga", "Ga", "O", "O", "O", "O", "O", "O", "Ga", "Ga", "Ga", "Ga", "O", "O", "O", "O", "O", "O", "Ga", "Ga", "Ga", "Ga", "O", "O", "O", "O", "O", "O", "Ga", "Ga", "Ga", "Ga", "O", "O", "O", "O", "O", "O", "Ga", "Ga", "Ga", "Ga", "O", "O", "O", "O", "O", "O", "Ga", "Ga", "Ga", "Ga", "O", "O", "O", "O", "O", "O", "Ga", "Ga", "Ga", "Ga", "O", "O", "O", "O", "O", "O", "Ga", "Ga", "Ga", "Ga", "O", "O", "O", "O", "O", "O", "Ga", "Ga", "Ga", "O", "O", "O", "O", "O", "O", "Ga", "O", "O", "O", "O", "Ga", "Ga", "O", "Ga", "Ga", "O", "Ga", "Ga", "O", "O", "Ga", "O", "O", "O", "O", "Ga", "Pt", "Pt", "Pt", "Pt", "Pt", "Pt", "Pt", "Pt", "Pt", "Pt", "Pt", "Pt", "Pt", "Pt", "Pt", "Pt", "Pt", "Pt", "Pt", "Pt", "Pt", "Pt", "Pt", "Pt", "Pt", "Pt", "Pt", "Pt", "Pt", "Pt", "Pt", "Pt", "Pt", "Pt", "Pt", "Pt", "Pt", "Pt", "Pt", "Pt", "Pt", "Pt"], "cartesian_positions_angstrom": [[7.284, 11.103, -15.153], [4.33, 11.092, -15.162], [1.466, 3.162, -15.13], [7.244, 7.075, -15.096], [4.383, 7.139, -15.09], [4.348, 3.156, -15.109], [2.908, 1.144, -13.784], [2.913, 5.176, -13.735], [5.815, 9.186, -13.792], [5.807, 1.237, -13.73], [2.901, 9.063, -13.729], [5.804, 5.019, -13.617], [7.285, 11.11, -12.576], [4.321, 11.11, -12.583], [1.552, 3.066, -12.475], [7.159, 7.124, -12.487], [4.457, 7.161, -12.479], [4.257, 3.12, -12.474], [5.837, 5.163, -10.936], [4.333, 11.814, -10.641], [4.358, 4.02, -10.626], [7.188, 11.84, -10.597], [1.523, 4.024, -10.581], [2.891, 6.995, -10.573], [4.383, 8.074, -10.509], [7.148, 8.085, -10.481], [1.373, 1.763, -10.489], [7.321, 9.972, -10.39], [2.783, 2.066, -9.171], [4.351, 1.053, -9.178], [3.01, 4.059, -9.221], [5.824, 5.949, -9.209], [4.339, 10.804, -9.127], [5.666, 7.835, -9.105], [5.955, 1.922, -9.085], [5.913, 9.827, -9.03], [2.848, 5.969, -9.084], [2.758, 9.909, -8.988], [5.802, 4.871, -7.7], [4.304, 0.054, -7.611], [4.185, 3.993, -7.649], [4.393, 11.87, -7.607], [1.576, 3.875, -7.625], [4.489, 7.898, -7.565], [7.103, 8.005, -7.555], [2.879, 7.03, -7.574], [1.349, 1.905, -7.556], [7.317, 10.017, -7.512], [4.349, 10.838, -6.084], [4.345, 1.074, -6.086], [2.995, 4.067, -6.106], [5.713, 7.801, -6.072], [2.744, 9.954, -6.046], [5.952, 1.953, -6.061], [5.927, 9.842, -6.057], [2.763, 2.067, -6.086], [2.842, 5.986, -6.067], [5.834, 5.868, -6.118], [5.802, 4.873, -4.557], [2.89, 7.029, -4.557], [7.328, 10.013, -4.557], [1.364, 1.888, -4.557], [4.192, 3.996, -4.557], [4.5, 7.906, -4.557], [1.58, 3.888, -4.557], [7.111, 8.013, -4.557], [4.309, 0.045, -4.557], [4.382, 11.857, -4.557], [4.339, 10.824, -3.038], [4.352, 1.078, -3.038], [2.982, 4.062, -3.038], [5.709, 7.839, -3.038], [2.729, 9.947, -3.038], [5.962, 1.955, -3.038], [5.926, 9.839, -3.038], [2.766, 2.062, -3.038], [2.847, 5.996, -3.038], [5.844, 5.906, -3.038], [5.802, 4.873, -1.519], [2.89, 7.029, -1.519], [7.328, 10.013, -1.519], [1.364, 1.888, -1.519], [4.192, 3.996, -1.519], [4.5, 7.906, -1.519], [1.58, 3.888, -1.519], [7.111, 8.013, -1.519], [4.309, 0.045, -1.519], [4.382, 11.857, -1.519], [4.339, 10.824, 0.0], [4.352, 1.078, 0.0], [2.982, 4.062, 0.0], [5.709, 7.839, 0.0], [2.729, 9.947, 0.0], [5.962, 1.955, 0.0], [5.926, 9.839, 0.0], [2.766, 2.062, 0.0], [2.847, 5.996, 0.0], [5.844, 5.906, 0.0], [5.802, 4.873, 1.519], [2.89, 7.029, 1.519], [7.328, 10.013, 1.519], [1.364, 1.888, 1.519], [4.192, 3.996, 1.519], [4.5, 7.906, 1.519], [1.58, 3.888, 1.519], [7.111, 8.013, 1.519], [4.309, 0.045, 1.519], [4.382, 11.857, 1.519], [4.339, 10.824, 3.038], [4.352, 1.078, 3.038], [2.982, 4.062, 3.038], [5.709, 7.839, 3.038], [2.729, 9.947, 3.038], [5.962, 1.955, 3.038], [5.926, 9.839, 3.038], [2.766, 2.062, 3.038], [2.847, 5.996, 3.038], [5.844, 5.906, 3.038], [5.802, 4.873, 4.557], [2.89, 7.029, 4.557], [7.328, 10.013, 4.557], [1.364, 1.888, 4.557], [4.192, 3.996, 4.557], [4.5, 7.906, 4.557], [1.58, 3.888, 4.557], [7.111, 8.013, 4.557], [4.309, 0.045, 4.557], [4.382, 11.857, 4.557], [4.349, 10.837, 6.084], [4.345, 1.072, 6.088], [2.995, 4.065, 6.107], [5.712, 7.8, 6.073], [2.744, 9.953, 6.046], [5.952, 1.951, 6.062], [5.927, 9.841, 6.058], [2.763, 2.065, 6.086], [2.842, 5.984, 6.067], [5.834, 5.867, 6.119], [7.317, 10.013, 7.512], [1.349, 1.903, 7.557], [2.878, 7.026, 7.576], [7.103, 8.002, 7.555], [4.489, 7.893, 7.567], [1.575, 3.872, 7.627], [4.393, 11.867, 7.608], [4.185, 3.99, 7.65], [4.304, 0.05, 7.612], [5.802, 4.868, 7.7], [2.758, 9.905, 8.988], [2.846, 5.964, 9.085], [5.912, 9.822, 9.032], [5.955, 1.917, 9.086], [5.664, 7.83, 9.108], [4.338, 10.8, 9.128], [5.824, 5.944, 9.211], [3.01, 4.055, 9.223], [4.35, 1.047, 9.181], [2.783, 2.061, 9.172], [7.32, 9.967, 10.391], [1.373, 1.758, 10.49], [7.145, 8.08, 10.483], [4.382, 8.067, 10.513], [2.888, 6.99, 10.574], [1.521, 4.015, 10.584], [7.188, 11.834, 10.6], [4.357, 4.013, 10.63], [4.332, 11.808, 10.643], [5.837, 5.156, 10.937], [7.154, 7.109, 12.488], [4.254, 3.109, 12.477], [4.452, 7.147, 12.482], [1.546, 3.054, 12.479], [4.316, 11.097, 12.585], [7.28, 11.097, 12.58], [5.798, 5.005, 13.623], [2.894, 9.048, 13.731], [5.802, 1.221, 13.732], [5.809, 9.17, 13.794], [2.908, 5.16, 13.738], [2.902, 1.128, 13.786], [4.339, 3.134, 15.112], [7.234, 7.054, 15.1], [4.374, 7.118, 15.093], [1.456, 3.14, 15.134], [4.32, 11.07, 15.164], [7.274, 11.082, 15.156], [2.917, 1.161, 16.541], [5.822, 1.146, 16.526], [5.804, 5.118, 16.452], [5.802, 9.059, 16.527], [2.908, 5.09, 16.479], [2.901, 9.088, 16.51], [4.386, 3.122, 17.837], [1.459, 3.114, 17.85], [7.267, 7.077, 17.807], [7.259, 11.044, 17.851], [4.357, 7.057, 17.812], [4.362, 11.054, 17.877], [5.818, 5.091, 19.204], [2.922, 5.101, 19.177], [2.902, 9.064, 19.204], [5.825, 1.123, 19.248], [5.828, 9.071, 19.217], [2.916, 1.103, 19.243], [7.264, 7.09, 20.528], [4.359, 7.106, 20.514], [4.35, 11.034, 20.575], [1.459, 3.131, 20.545], [7.245, 11.062, 20.604], [4.361, 3.102, 20.527]]}}, {"contact_face": "(100)", "contact_strains_percent": [6.8, 4.2], "area_angstrom2": 69.1, "formula": "Ga68O102Pt64", "electron_barrier_eV": 1.66, "hole_barrier_eV": 2.53, "interface_energy_J_per_m2": 2.41, "k_mesh": [6, 2, 1], "largest_force_eV_per_angstrom": 0.101, "relaxation_settled": true, "thickest_mixed_layer_angstrom": 0.0, "contact_atoms": 64, "contact_atoms_over_3.6_angstrom_from_the_semiconductors": 46, "structure_from_the_learned_potential": {"lattice_angstrom": [[5.808, 0.0, 0.0], [2.884, 11.902, 0.0], [1.466, -1.503, 41.012]], "species": ["Pt", "Pt", "Pt", "Pt", "Pt", "Pt", "Pt", "Pt", "Pt", "Pt", "Pt", "Pt", "Pt", "Pt", "Pt", "Pt", "Ga", "Ga", "O", "O", "O", "O", "O", "O", "Ga", "Ga", "O", "O", "Ga", "Ga", "Ga", "Ga", "O", "O", "O", "O", "Ga", "Ga", "O", "O", "O", "O", "O", "O", "Ga", "Ga", "O", "O", "Ga", "Ga", "Ga", "Ga", "O", "O", "O", "O", "Ga", "Ga", "Ga", "Ga", "O", "O", "O", "O", "O", "O", "Ga", "Ga", "Ga", "Ga", "O", "O", "O", "O", "O", "O", "Ga", "Ga", "Ga", "Ga", "O", "O", "O", "O", "O", "O", "Ga", "Ga", "Ga", "Ga", "O", "O", "O", "O", "O", "O", "Ga", "Ga", "Ga", "Ga", "O", "O", "O", "O", "O", "O", "Ga", "Ga", "Ga", "Ga", "O", "O", "O", "O", "O", "O", "Ga", "Ga", "Ga", "Ga", "O", "O", "O", "O", "O", "O", "Ga", "Ga", "Ga", "Ga", "O", "O", "O", "O", "O", "O", "Ga", "Ga", "Ga", "Ga", "O", "O", "O", "O", "O", "O", "O", "O", "O", "O", "Ga", "Ga", "Ga", "Ga", "O", "O", "Ga", "Ga", "O", "O", "O", "O", "O", "O", "Ga", "Ga", "O", "O", "O", "O", "Ga", "Ga", "Ga", "Ga", "O", "O", "Ga", "Ga", "O", "O", "O", "O", "O", "O", "Ga", "Ga", "Pt", "Pt", "Pt", "Pt", "Pt", "Pt", "Pt", "Pt", "Pt", "Pt", "Pt", "Pt", "Pt", "Pt", "Pt", "Pt", "Pt", "Pt", "Pt", "Pt", "Pt", "Pt", "Pt", "Pt", "Pt", "Pt", "Pt", "Pt", "Pt", "Pt", "Pt", "Pt", "Pt", "Pt", "Pt", "Pt", "Pt", "Pt", "Pt", "Pt", "Pt", "Pt", "Pt", "Pt", "Pt", "Pt", "Pt", "Pt"], "cartesian_positions_angstrom": [[7.093, 10.276, -16.107], [4.177, 10.289, -16.103], [7.193, 7.457, -16.014], [1.308, 4.533, -15.938], [1.284, 1.522, -15.867], [4.237, 7.408, -16.022], [4.231, 1.565, -15.861], [4.249, 4.491, -15.936], [5.648, 11.745, -14.323], [8.508, 11.716, -14.295], [5.54, 8.759, -14.171], [2.722, 3.226, -14.13], [5.492, 5.956, -14.09], [2.606, 6.186, -14.075], [5.725, 3.212, -14.013], [2.568, 8.884, -14.019], [4.272, 0.928, -12.414], [4.328, 10.883, -12.36], [5.729, 2.121, -12.216], [2.909, 9.673, -12.108], [3.037, 5.917, -12.087], [2.79, 2.102, -12.136], [5.982, 6.042, -12.088], [5.862, 9.787, -12.005], [3.006, 4.056, -11.873], [5.69, 7.878, -11.853], [4.324, 11.876, -10.779], [4.32, 0.032, -10.774], [1.266, 1.886, -10.77], [7.368, 10.022, -10.694], [5.81, 4.911, -10.644], [2.866, 7.012, -10.619], [1.547, 3.877, -10.632], [7.13, 8.018, -10.558], [4.245, 3.99, -10.504], [4.458, 7.881, -10.474], [4.346, 10.852, -9.211], [4.335, 1.066, -9.218], [5.957, 1.928, -9.19], [2.726, 9.988, -9.159], [2.758, 2.057, -9.157], [5.92, 9.854, -9.121], [2.829, 5.965, -9.094], [5.861, 5.913, -9.095], [2.987, 4.03, -9.008], [5.709, 7.855, -8.994], [4.308, 0.076, -7.65], [4.386, 11.843, -7.648], [1.348, 1.855, -7.636], [7.332, 10.057, -7.616], [2.879, 7.022, -7.583], [5.808, 4.863, -7.585], [1.572, 3.859, -7.598], [7.119, 8.034, -7.585], [4.21, 3.969, -7.547], [4.478, 7.918, -7.542], [4.34, 10.836, -6.097], [4.35, 1.073, -6.095], [2.979, 4.046, -6.045], [5.712, 7.848, -6.045], [2.724, 9.964, -6.095], [5.967, 1.945, -6.1], [5.925, 9.849, -6.084], [2.764, 2.054, -6.084], [2.838, 5.984, -6.072], [5.856, 5.908, -6.077], [5.802, 4.873, -4.557], [2.89, 7.029, -4.557], [7.328, 10.013, -4.557], [1.364, 1.888, -4.557], [4.192, 3.996, -4.557], [4.5, 7.906, -4.557], [1.58, 3.888, -4.557], [7.111, 8.013, -4.557], [4.309, 0.045, -4.557], [4.382, 11.857, -4.557], [4.339, 10.824, -3.038], [4.352, 1.078, -3.038], [2.982, 4.062, -3.038], [5.709, 7.839, -3.038], [2.729, 9.947, -3.038], [5.962, 1.955, -3.038], [5.926, 9.839, -3.038], [2.766, 2.062, -3.038], [2.847, 5.996, -3.038], [5.844, 5.906, -3.038], [5.802, 4.873, -1.519], [2.89, 7.029, -1.519], [7.328, 10.013, -1.519], [1.364, 1.888, -1.519], [4.192, 3.996, -1.519], [4.5, 7.906, -1.519], [1.58, 3.888, -1.519], [7.111, 8.013, -1.519], [4.309, 0.045, -1.519], [4.382, 11.857, -1.519], [4.339, 10.824, 0.0], [4.352, 1.078, 0.0], [2.982, 4.062, 0.0], [5.709, 7.839, 0.0], [2.729, 9.947, 0.0], [5.962, 1.955, 0.0], [5.926, 9.839, 0.0], [2.766, 2.062, 0.0], [2.847, 5.996, 0.0], [5.844, 5.906, 0.0], [5.802, 4.873, 1.519], [2.89, 7.029, 1.519], [7.328, 10.013, 1.519], [1.364, 1.888, 1.519], [4.192, 3.996, 1.519], [4.5, 7.906, 1.519], [1.58, 3.888, 1.519], [7.111, 8.013, 1.519], [4.309, 0.045, 1.519], [4.382, 11.857, 1.519], [4.339, 10.824, 3.038], [4.352, 1.078, 3.038], [2.982, 4.062, 3.038], [5.709, 7.839, 3.038], [2.729, 9.947, 3.038], [5.962, 1.955, 3.038], [5.926, 9.839, 3.038], [2.766, 2.062, 3.038], [2.847, 5.996, 3.038], [5.844, 5.906, 3.038], [5.802, 4.873, 4.557], [2.89, 7.029, 4.557], [7.328, 10.013, 4.557], [1.364, 1.888, 4.557], [4.192, 3.996, 4.557], [4.5, 7.906, 4.557], [1.58, 3.888, 4.557], [7.111, 8.013, 4.557], [4.309, 0.045, 4.557], [4.382, 11.857, 4.557], [4.34, 10.836, 6.096], [4.351, 1.073, 6.096], [2.98, 4.046, 6.046], [5.712, 7.849, 6.044], [2.723, 9.965, 6.096], [5.967, 1.946, 6.099], [5.925, 9.849, 6.084], [2.764, 2.054, 6.085], [2.838, 5.984, 6.073], [5.857, 5.909, 6.076], [4.478, 7.918, 7.539], [4.21, 3.969, 7.548], [7.12, 8.034, 7.586], [1.573, 3.859, 7.598], [5.809, 4.863, 7.583], [2.88, 7.021, 7.584], [7.332, 10.058, 7.617], [1.349, 1.856, 7.636], [4.386, 11.845, 7.646], [4.309, 0.078, 7.653], [5.71, 7.854, 8.991], [2.988, 4.03, 9.011], [5.863, 5.911, 9.094], [2.83, 5.965, 9.096], [5.92, 9.856, 9.122], [2.759, 2.059, 9.16], [2.726, 9.992, 9.16], [5.959, 1.931, 9.191], [4.346, 10.855, 9.208], [4.336, 1.069, 9.22], [4.459, 7.878, 10.469], [4.246, 3.987, 10.506], [7.131, 8.017, 10.556], [1.55, 3.877, 10.634], [2.866, 7.013, 10.621], [5.811, 4.907, 10.642], [7.365, 10.027, 10.694], [1.268, 1.89, 10.773], [4.326, 0.04, 10.779], [4.328, 11.88, 10.776], [5.693, 7.876, 11.846], [3.011, 4.052, 11.88], [5.861, 9.788, 12.0], [5.976, 6.039, 12.086], [2.793, 2.111, 12.147], [3.036, 5.913, 12.087], [2.913, 9.667, 12.097], [5.736, 2.137, 12.228], [4.329, 10.882, 12.352], [4.279, 0.943, 12.416], [2.582, 8.868, 13.999], [5.724, 3.213, 14.037], [5.498, 5.936, 14.083], [2.609, 6.168, 14.072], [2.724, 3.253, 14.158], [5.551, 8.734, 14.162], [8.526, 11.709, 14.279], [5.667, 11.737, 14.309], [4.269, 4.511, 15.973], [4.241, 1.556, 15.845], [4.25, 7.396, 16.022], [1.299, 1.506, 15.851], [1.32, 4.558, 15.976], [7.206, 7.448, 16.012], [4.189, 10.262, 16.063], [7.105, 10.253, 16.071], [2.774, 8.883, 17.903], [5.676, 8.859, 17.883], [5.658, 11.921, 17.684], [2.773, 2.958, 17.684], [2.803, 5.942, 17.849], [8.552, 11.916, 17.721], [5.702, 2.943, 17.716], [5.704, 5.927, 17.862], [4.192, 10.48, 19.595], [7.088, 10.481, 19.59], [4.204, 1.464, 19.537], [4.219, 4.352, 19.571], [4.229, 7.435, 19.689], [1.31, 1.453, 19.54], [1.325, 4.358, 19.573], [7.132, 7.429, 19.693], [5.646, 11.932, 21.434], [8.538, 11.937, 21.444], [5.664, 2.882, 21.401], [5.685, 5.834, 21.362], [5.658, 9.006, 21.427], [2.769, 2.893, 21.398], [2.78, 5.836, 21.363], [2.739, 9.006, 21.436], [4.227, 1.486, 23.312], [1.347, 1.477, 23.279], [1.344, 4.386, 23.199], [7.131, 7.343, 23.112], [7.109, 10.468, 23.298], [4.252, 4.399, 23.21], [4.232, 7.367, 23.09], [4.199, 10.463, 23.257]]}, "structure_relaxed_in_r2scan": {"lattice_angstrom": [[5.808, 0.0, 0.0], [2.884, 11.902, 0.0], [1.491, -1.498, 40.768]], "species": ["Pt", "Pt", "Pt", "Pt", "Pt", "Pt", "Pt", "Pt", "Pt", "Pt", "Pt", "Pt", "Pt", "Pt", "Pt", "Pt", "Ga", "Ga", "O", "O", "O", "O", "O", "O", "Ga", "Ga", "O", "O", "Ga", "Ga", "Ga", "Ga", "O", "O", "O", "O", "Ga", "Ga", "O", "O", "O", "O", "O", "O", "Ga", "Ga", "O", "O", "Ga", "Ga", "Ga", "Ga", "O", "O", "O", "O", "Ga", "Ga", "Ga", "Ga", "O", "O", "O", "O", "O", "O", "Ga", "Ga", "Ga", "Ga", "O", "O", "O", "O", "O", "O", "Ga", "Ga", "Ga", "Ga", "O", "O", "O", "O", "O", "O", "Ga", "Ga", "Ga", "Ga", "O", "O", "O", "O", "O", "O", "Ga", "Ga", "Ga", "Ga", "O", "O", "O", "O", "O", "O", "Ga", "Ga", "Ga", "Ga", "O", "O", "O", "O", "O", "O", "Ga", "Ga", "Ga", "Ga", "O", "O", "O", "O", "O", "O", "Ga", "Ga", "Ga", "Ga", "O", "O", "O", "O", "O", "O", "Ga", "Ga", "Ga", "Ga", "O", "O", "O", "O", "O", "O", "O", "O", "O", "O", "Ga", "Ga", "Ga", "Ga", "O", "O", "Ga", "Ga", "O", "O", "O", "O", "O", "O", "Ga", "Ga", "O", "O", "O", "O", "Ga", "Ga", "Ga", "Ga", "O", "O", "Ga", "Ga", "O", "O", "O", "O", "O", "O", "Ga", "Ga", "Pt", "Pt", "Pt", "Pt", "Pt", "Pt", "Pt", "Pt", "Pt", "Pt", "Pt", "Pt", "Pt", "Pt", "Pt", "Pt", "Pt", "Pt", "Pt", "Pt", "Pt", "Pt", "Pt", "Pt", "Pt", "Pt", "Pt", "Pt", "Pt", "Pt", "Pt", "Pt", "Pt", "Pt", "Pt", "Pt", "Pt", "Pt", "Pt", "Pt", "Pt", "Pt", "Pt", "Pt", "Pt", "Pt", "Pt", "Pt"], "cartesian_positions_angstrom": [[7.09, 10.217, -16.108], [4.19, 10.254, -16.09], [7.194, 7.396, -16.021], [1.318, 4.511, -15.871], [1.292, 1.505, -15.757], [4.202, 7.357, -16.035], [4.248, 1.576, -15.724], [4.226, 4.495, -15.846], [5.667, 11.661, -14.311], [8.523, 11.639, -14.299], [5.584, 8.695, -14.285], [2.697, 3.225, -14.09], [5.643, 5.992, -14.107], [2.727, 6.276, -14.076], [5.748, 3.218, -13.987], [2.62, 8.931, -14.018], [4.253, 0.891, -12.431], [4.341, 10.873, -12.332], [5.714, 2.09, -12.227], [2.921, 9.65, -12.069], [2.927, 5.917, -12.077], [2.788, 2.098, -12.145], [5.863, 6.057, -12.079], [5.849, 9.807, -11.905], [3.008, 4.067, -11.869], [5.676, 7.921, -11.881], [4.316, 11.89, -10.758], [4.325, 0.032, -10.761], [1.248, 1.891, -10.785], [7.361, 10.02, -10.685], [5.813, 4.923, -10.639], [2.865, 7.022, -10.614], [1.539, 3.874, -10.632], [7.115, 8.006, -10.55], [4.246, 3.997, -10.502], [4.456, 7.878, -10.471], [4.346, 10.854, -9.206], [4.334, 1.069, -9.22], [5.957, 1.929, -9.187], [2.724, 9.991, -9.15], [2.757, 2.061, -9.144], [5.918, 9.857, -9.082], [2.831, 5.96, -9.092], [5.856, 5.913, -9.086], [2.99, 4.026, -9.01], [5.712, 7.858, -9.006], [4.309, 0.075, -7.65], [4.378, 11.851, -7.644], [1.35, 1.861, -7.643], [7.327, 10.053, -7.616], [2.881, 7.012, -7.582], [5.808, 4.87, -7.58], [1.576, 3.867, -7.588], [7.118, 8.024, -7.572], [4.207, 3.98, -7.541], [4.483, 7.9, -7.54], [4.34, 10.842, -6.101], [4.352, 1.069, -6.1], [2.976, 4.04, -6.048], [5.714, 7.854, -6.05], [2.72, 9.976, -6.091], [5.972, 1.934, -6.096], [5.926, 9.854, -6.072], [2.762, 2.049, -6.075], [2.839, 5.978, -6.065], [5.853, 5.912, -6.07], [5.802, 4.873, -4.557], [2.89, 7.029, -4.557], [7.328, 10.013, -4.557], [1.364, 1.888, -4.557], [4.192, 3.996, -4.557], [4.5, 7.906, -4.557], [1.58, 3.888, -4.557], [7.111, 8.013, -4.557], [4.309, 0.045, -4.557], [4.382, 11.857, -4.557], [4.339, 10.824, -3.038], [4.352, 1.078, -3.038], [2.982, 4.062, -3.038], [5.709, 7.839, -3.038], [2.729, 9.947, -3.038], [5.962, 1.955, -3.038], [5.926, 9.839, -3.038], [2.766, 2.062, -3.038], [2.847, 5.996, -3.038], [5.844, 5.906, -3.038], [5.802, 4.873, -1.519], [2.89, 7.029, -1.519], [7.328, 10.013, -1.519], [1.364, 1.888, -1.519], [4.192, 3.996, -1.519], [4.5, 7.906, -1.519], [1.58, 3.888, -1.519], [7.111, 8.013, -1.519], [4.309, 0.045, -1.519], [4.382, 11.857, -1.519], [4.339, 10.824, 0.0], [4.352, 1.078, 0.0], [2.982, 4.062, 0.0], [5.709, 7.839, 0.0], [2.729, 9.947, 0.0], [5.962, 1.955, 0.0], [5.926, 9.839, 0.0], [2.766, 2.062, 0.0], [2.847, 5.996, 0.0], [5.844, 5.906, 0.0], [5.802, 4.873, 1.519], [2.89, 7.029, 1.519], [7.328, 10.013, 1.519], [1.364, 1.888, 1.519], [4.192, 3.996, 1.519], [4.5, 7.906, 1.519], [1.58, 3.888, 1.519], [7.111, 8.013, 1.519], [4.309, 0.045, 1.519], [4.382, 11.857, 1.519], [4.339, 10.824, 3.038], [4.352, 1.078, 3.038], [2.982, 4.062, 3.038], [5.709, 7.839, 3.038], [2.729, 9.947, 3.038], [5.962, 1.955, 3.038], [5.926, 9.839, 3.038], [2.766, 2.062, 3.038], [2.847, 5.996, 3.038], [5.844, 5.906, 3.038], [5.802, 4.873, 4.557], [2.89, 7.029, 4.557], [7.328, 10.013, 4.557], [1.364, 1.888, 4.557], [4.192, 3.996, 4.557], [4.5, 7.906, 4.557], [1.58, 3.888, 4.557], [7.111, 8.013, 4.557], [4.309, 0.045, 4.557], [4.382, 11.857, 4.557], [4.337, 10.843, 6.099], [4.351, 1.071, 6.097], [2.976, 4.038, 6.048], [5.713, 7.854, 6.05], [2.718, 9.976, 6.09], [5.97, 1.937, 6.094], [5.924, 9.858, 6.071], [2.761, 2.049, 6.071], [2.835, 5.977, 6.064], [5.852, 5.913, 6.069], [4.479, 7.897, 7.539], [4.203, 3.979, 7.543], [7.115, 8.019, 7.571], [1.57, 3.869, 7.585], [5.803, 4.869, 7.579], [2.878, 7.008, 7.582], [7.321, 10.05, 7.614], [1.346, 1.866, 7.643], [4.375, 11.854, 7.64], [4.304, 0.073, 7.645], [5.706, 7.856, 9.003], [2.983, 4.021, 9.012], [5.842, 5.91, 9.087], [2.826, 5.954, 9.091], [5.912, 9.858, 9.08], [2.752, 2.057, 9.138], [2.717, 9.992, 9.147], [5.953, 1.927, 9.189], [4.339, 10.855, 9.198], [4.329, 1.068, 9.213], [4.444, 7.88, 10.464], [4.224, 4.003, 10.512], [7.104, 8.0, 10.548], [1.523, 3.874, 10.64], [2.857, 7.018, 10.611], [5.798, 4.919, 10.64], [7.353, 10.023, 10.68], [1.24, 1.897, 10.794], [4.326, 0.041, 10.76], [4.313, 11.895, 10.747], [5.666, 7.918, 11.872], [2.988, 4.049, 11.887], [5.849, 9.807, 11.901], [5.77, 6.056, 12.08], [2.773, 2.114, 12.154], [2.847, 5.905, 12.072], [2.912, 9.646, 12.06], [5.724, 2.103, 12.256], [4.339, 10.864, 12.305], [4.248, 0.921, 12.416], [2.685, 8.837, 13.99], [5.779, 3.208, 14.048], [5.733, 5.915, 14.124], [2.802, 6.178, 14.093], [2.77, 3.282, 14.175], [5.631, 8.63, 14.27], [8.569, 11.632, 14.242], [5.705, 11.664, 14.252], [4.28, 4.518, 15.948], [4.277, 1.527, 15.718], [4.212, 7.353, 16.054], [1.337, 1.472, 15.729], [1.335, 4.539, 15.975], [7.211, 7.372, 16.03], [4.228, 10.224, 15.988], [7.132, 10.201, 16.001], [2.78, 8.868, 17.85], [5.7, 8.818, 17.826], [5.696, 11.883, 17.531], [2.8, 2.897, 17.547], [2.816, 5.903, 17.825], [8.583, 11.863, 17.573], [5.72, 2.867, 17.578], [5.712, 5.899, 17.837], [4.25, 10.492, 19.466], [7.128, 10.498, 19.465], [4.247, 1.406, 19.394], [4.25, 4.216, 19.431], [4.237, 7.459, 19.628], [1.352, 1.391, 19.373], [1.339, 4.23, 19.437], [7.164, 7.423, 19.643], [5.693, 11.924, 21.344], [8.586, 11.927, 21.34], [5.701, 2.797, 21.297], [5.694, 5.739, 21.17], [5.701, 9.054, 21.322], [2.791, 2.802, 21.28], [2.812, 5.719, 21.172], [2.763, 9.055, 21.336], [4.251, 1.466, 23.2], [1.367, 1.451, 23.177], [1.369, 4.334, 23.036], [7.141, 7.255, 22.878], [7.149, 10.472, 23.203], [4.276, 4.347, 23.042], [4.252, 7.328, 22.852], [4.222, 10.46, 23.15]]}}], "notes_on_the_results": {"notes": ["the valence edge is the highest level on the k-mesh, without spin–orbit coupling, so the gap and the hole barrier may be a little over this method's converged values"]}, "run_times": ["structure search with the learned potential PET-MAD, 2 runs (210 to 234 atoms): 948 to 1,247 s each on 16 vCPUs (AMD EPYC).", "r²SCAN relaxation, 2 runs (210 to 234 atoms): 528 to 2,055 s each on 16 vCPUs (AMD EPYC, Intel Xeon).", "r²SCAN single point (210 atoms): 949 s on 16 vCPUs (AMD EPYC).", "r²SCAN single point (234 atoms): 314 s on 60 vCPUs (Intel Xeon)."]}